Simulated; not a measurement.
{"material": "Zr₅Pb₃ on Si(001)", "family": "metallic compounds on silicon and germanium", "design": {"semiconductor": "Si", "face": "(001)", "contact": "Zr5Pb3"}, "name": "Zr₅Pb₃ on Si(001)", "semiconductor": "Si", "semiconductor_face": "(001)", "contact": "Zr5Pb3", "contact_structure": "relaxed from COD 1522609", "contact_space_group": "P6_3/mcm", "spin": "none, so any magnetic order is left out", "terminating_element": null, "segregated_element": null, "method": "Periodic cells of alternating semiconductor and contact, each with two interfaces and its own orientation of the contact, which takes the strain. The learned potential PET-MAD chose each cell's endings and arrangement. Our DFT code then relaxed all but the semiconductor's middle in r²SCAN (PAW, 480 eV). A barrier joins r²SCAN's Fermi level to the bulk's HSE06 band edges through the electrostatic potential in that middle, with spin–orbit coupling in the valence edge. It and the interface energy are means of the cell's two interfaces. The interface energy is against the bulk semiconductor and the strained contact, whose strain energy is the learned potential's, at the chemical potentials given, which are in the middle of any range that is left free, and against the pure element for any added atoms. That with no reservoir has each cell at the potentials that favour it least, of those that the two crystals allow. A relaxation has settled once its forces are under 0.12 eV/Å and the next step promises under 0.03 eV, or once they are under 0.35 eV/Å and two steps have gained under 0.03 eV.", "check_against_measurements": {"summary": "This method failed its comparison with measurements on such contacts. Against published barriers of 12 compound contacts on Si and Ge, half of them sputtered nitrides and most with one reading, it was 0.30 eV off (root mean square). The difference between two contacts was 0.36 eV off, which is worse than the 0.26 eV of predicting none, and had the right sign in only 7 of 18 pairs that differ by 0.2 eV or more. Three of the nitrides, including the worst miss, had an amorphous layer at the interface, which the calculation lacks, but it fails without them too. SiGe and interface energies are unchecked. So these values are this method's, and aren't known to be a real contact's.", "properties": {}}, "notes": ["with one cell, the barrier is that of the arrangement found, and another search could give a different one", "every interface is clean and at 0 K; the search lets the outer 3 to 4 Å of each crystal mix, which for a reactive metal can take up most or all of the contact, as that may be only 11 Å thick", "the search is short and can miss the lowest arrangement, and the barriers have no image lowering or band bending", "the k-mesh is shifted to leave out the zone's centre, so states at a band's very edge aren't sampled; a negative barrier means that the Fermi level lies in the band, and its size is rough", "VASP supplied the band edges' small steps from the k-mesh to the true extrema, and the spin–orbit shift"], "electron_barrier_eV": 0.26, "hole_barrier_eV": 0.86, "hse06_band_gap_eV": 1.12, "interface_energy_J_per_m2": 0.39, "interface_energy_with_no_reservoir_J_per_m2": 0.56, "values_are": "means over the cells", "cells_without_a_result": 0, "barrier_standard_error_eV": 0.14, "barrier_standard_error_is": "from the 0.14 eV by which such a contact's cells usually scatter", "chemical_potentials_against_the_elements_eV": {"Si": 0.0, "Zr": -0.31, "Pb": -0.51}, "cells": [{"contact_face": "(11-21)", "contact_strains_percent": [5.7, 3.0], "area_angstrom2": 118.4, "formula": "Pb24Si127Zr48", "electron_barrier_eV": 0.26, "hole_barrier_eV": 0.86, "interface_energy_J_per_m2": 0.39, "depth_of_the_deepest_atom_whose_bonding_differs_from_the_bulks_angstrom": 4.1, "k_mesh": [4, 4, 1], "largest_force_eV_per_angstrom": 0.065, "relaxation_settled": true, "thickest_mixed_layer_angstrom": 1.1, "contact_atoms": 72, "contact_atoms_over_3.6_angstrom_from_the_semiconductors": 39, "structure_from_the_learned_potential": {"lattice_angstrom": [[7.693, 7.693, 0.0], [-7.693, 7.693, 0.0], [-3.484, -1.578, 35.752]], "species": ["Zr", "Pb", "Pb", "Zr", "Pb", "Pb", "Pb", "Zr", "Pb", "Zr", "Zr", "Zr", "Zr", "Zr", "Zr", "Zr", "Si", "Si", "Si", "Si", "Si", "Si", "Si", "Zr", "Si", "Si", "Si", "Si", "Si", "Si", "Si", "Si", "Si", "Si", "Si", "Si", "Si", "Si", "Si", "Si", "Si", "Si", "Si", "Si", "Si", "Si", "Si", "Si", "Si", "Si", "Si", "Si", "Si", "Si", "Si", "Si", "Si", "Si", "Si", "Si", "Si", "Si", "Si", "Si", "Si", "Si", "Si", "Si", "Si", "Si", "Si", "Si", "Si", "Si", "Si", "Si", "Si", "Si", "Si", "Si", "Si", "Si", "Si", "Si", "Si", "Si", "Si", "Si", "Si", "Si", "Si", "Si", "Si", "Si", "Si", "Si", "Si", "Si", "Si", "Si", "Si", "Si", "Si", "Si", "Si", "Si", "Si", "Si", "Si", "Si", "Si", "Si", "Si", "Si", "Si", "Si", "Si", "Si", "Si", "Si", "Si", "Si", "Si", "Si", "Si", "Si", "Si", "Si", "Si", "Si", "Si", "Si", "Si", "Si", "Si", "Si", "Si", "Si", "Si", "Si", "Zr", "Si", "Si", "Zr", "Zr", "Si", "Si", "Zr", "Zr", "Zr", "Zr", "Zr", "Pb", "Pb", "Pb", "Zr", "Zr", "Pb", "Pb", "Pb", "Zr", "Zr", "Zr", "Zr", "Zr", "Zr", "Zr", "Zr", "Pb", "Pb", "Pb", "Zr", "Zr", "Pb", "Pb", "Pb", "Zr", "Zr", "Zr", "Zr", "Zr", "Zr", "Zr", "Zr", "Pb", "Pb", "Pb", "Zr", "Zr", "Pb", "Pb", "Pb", "Zr", "Zr", "Zr", "Zr", "Zr", "Zr", "Zr"], "cartesian_positions_angstrom": [[3.857, 4.802, -13.386], [0.867, 5.188, -13.388], [-0.876, 12.849, -13.232], [3.797, 9.883, -12.981], [-3.874, 9.127, -13.006], [-3.954, 5.582, -12.814], [-0.862, 2.167, -12.663], [-1.234, 7.207, -12.438], [0.742, 9.569, -12.306], [-6.636, 7.354, -12.268], [2.352, 7.057, -11.534], [5.638, 7.245, -11.276], [1.922, 3.201, -11.212], [-1.892, 10.697, -11.145], [-2.19, 3.937, -10.653], [2.166, 11.609, -10.576], [3.966, 5.109, -10.551], [0.019, 5.528, -10.578], [-0.003, 13.211, -10.36], [3.878, 9.34, -10.297], [0.04, 1.417, -10.183], [-3.874, 8.888, -10.142], [-3.836, 6.312, -10.079], [0.092, 8.076, -9.535], [1.952, 5.753, -9.076], [-1.926, 13.368, -8.943], [-1.754, 5.89, -8.867], [5.798, 9.477, -8.882], [2.14, 9.602, -8.753], [1.834, 13.559, -8.776], [-2.034, 9.597, -8.745], [-5.762, 9.564, -8.782], [1.929, 3.891, -7.557], [-1.896, 3.852, -7.568], [1.943, 7.634, -7.48], [5.729, 7.602, -7.492], [-1.938, 11.539, -7.464], [1.999, 11.572, -7.468], [-1.913, 7.704, -7.404], [-5.824, 7.712, -7.386], [-0.066, -0.006, -6.09], [0.017, 3.852, -6.172], [3.909, 11.552, -6.133], [-3.863, 7.682, -6.095], [-3.866, 11.563, -6.134], [3.842, 7.675, -6.113], [0.031, 7.698, -6.091], [0.02, 11.534, -6.149], [0.0, 1.923, -4.76], [0.0, 5.77, -4.76], [-3.846, 5.77, -4.76], [-3.846, 9.616, -4.76], [3.846, 5.77, -4.76], [3.846, 9.616, -4.76], [0.0, 9.616, -4.76], [0.0, 13.462, -4.76], [-5.77, 5.77, -3.4], [1.923, 1.923, -3.4], [-1.923, 1.923, -3.4], [-1.923, 5.77, -3.4], [-1.923, 9.616, -3.4], [5.77, 5.77, -3.4], [1.923, 5.77, -3.4], [1.923, 9.616, -3.4], [-5.77, 7.693, -2.04], [1.923, 3.846, -2.04], [-1.923, 3.846, -2.04], [-1.923, 7.693, -2.04], [-1.923, 11.539, -2.04], [5.77, 7.693, -2.04], [1.923, 7.693, -2.04], [1.923, 11.539, -2.04], [3.846, 11.539, -0.68], [-3.846, 7.693, -0.68], [0.0, 0.0, -0.68], [0.0, 3.846, -0.68], [0.0, 7.693, -0.68], [0.0, 11.539, -0.68], [3.846, 3.846, -0.68], [3.846, 7.693, -0.68], [-3.846, 5.77, 0.68], [-3.846, 9.616, 0.68], [0.0, 1.923, 0.68], [0.0, 5.77, 0.68], [0.0, 9.616, 0.68], [0.0, 13.462, 0.68], [3.846, 5.77, 0.68], [3.846, 9.616, 0.68], [-1.923, 1.923, 2.04], [-1.923, 5.77, 2.04], [1.923, 13.462, 2.04], [-5.77, 9.616, 2.04], [1.923, 5.77, 2.04], [1.923, 9.616, 2.04], [-1.923, 9.616, 2.04], [5.77, 5.77, 2.04], [-1.923, 3.846, 3.4], [-1.923, 7.693, 3.4], [-5.77, 7.693, 3.4], [1.923, 3.846, 3.4], [1.923, 7.693, 3.4], [1.923, 11.539, 3.4], [-1.923, 11.539, 3.4], [5.77, 7.693, 3.4], [0.0, 0.0, 4.76], [0.0, 3.846, 4.76], [-3.846, 3.846, 4.76], [-3.846, 7.693, 4.76], [3.846, 3.846, 4.76], [3.846, 7.693, 4.76], [0.0, 7.693, 4.76], [0.0, 11.539, 4.76], [0.014, 1.915, 6.17], [0.006, 5.789, 6.121], [-3.836, 5.745, 6.098], [-3.857, 9.637, 6.113], [3.806, 5.768, 6.099], [3.845, 9.616, 6.13], [-0.006, 9.59, 6.148], [0.02, 13.476, 6.11], [-1.941, 13.422, 7.386], [-1.919, 5.828, 7.451], [-5.745, 5.778, 7.465], [-1.953, 9.576, 7.477], [-1.941, 1.942, 7.508], [1.934, 9.482, 7.496], [1.905, 5.862, 7.498], [-5.734, 9.636, 7.541], [-4.862, 7.691, 8.603], [5.524, 7.597, 8.713], [1.975, 11.423, 8.732], [-1.922, 11.527, 8.748], [-1.885, 3.986, 8.859], [-2.468, 7.674, 8.812], [1.965, 3.988, 8.87], [1.898, 7.669, 9.075], [7.569, 7.619, 9.866], [-0.01, 11.472, 10.128], [3.928, 4.046, 10.214], [-3.829, 4.036, 10.29], [1.697, 13.569, 10.295], [0.063, 3.968, 10.335], [3.886, 7.616, 10.441], [-1.774, 1.858, 10.52], [-5.888, 9.453, 10.478], [0.184, 7.868, 10.816], [-3.905, 7.66, 10.945], [-1.921, 9.636, 11.03], [-1.701, 5.955, 11.238], [2.176, 9.805, 11.25], [1.898, 5.796, 11.487], [5.213, 5.699, 12.228], [-4.441, 10.827, 12.75], [-2.745, 3.252, 12.847], [0.219, 15.039, 12.704], [-4.639, 5.612, 12.842], [0.249, 3.247, 12.991], [0.268, 11.573, 12.995], [3.352, 7.801, 13.415], [-2.657, 7.873, 13.48], [0.36, 8.107, 13.581], [-1.576, 5.2, 14.686], [2.194, 5.128, 14.675], [2.678, 10.68, 14.634], [-2.15, 10.776, 14.528], [6.143, 8.713, 14.66], [-5.646, 8.662, 14.748], [0.329, 13.288, 15.916], [5.036, 5.876, 15.674], [-4.399, 5.854, 15.832], [0.266, 9.95, 16.261], [-2.288, 8.238, 16.317], [2.89, 8.199, 16.308], [0.322, 6.563, 16.51], [-4.35, 10.544, 16.662], [-2.729, 2.844, 16.661], [0.308, 3.165, 16.712], [6.14, 7.652, 17.852], [-5.48, 7.659, 17.906], [2.896, 5.685, 17.947], [-2.228, 5.703, 17.958], [-1.643, 11.429, 18.026], [2.235, 11.4, 18.023], [0.31, 8.349, 19.236], [-2.749, 8.553, 19.172], [3.38, 8.516, 19.196], [0.322, 4.87, 19.423], [-2.251, 3.163, 19.529], [2.909, 3.195, 19.601], [0.34, 1.469, 19.647], [-4.394, 5.548, 20.15], [5.029, 5.508, 20.223], [0.316, 13.427, 20.01], [-1.733, 10.257, 21.289], [2.284, 10.418, 21.171], [-4.867, 8.378, 21.346], [5.594, 8.362, 21.277], [-1.599, 6.384, 21.16], [2.197, 6.258, 21.264]]}, "structure_relaxed_in_r2scan": {"lattice_angstrom": [[7.693, 7.693, 0.0], [-7.693, 7.693, 0.0], [-3.505, -1.56, 35.778]], "species": ["Zr", "Pb", "Pb", "Zr", "Pb", "Pb", "Pb", "Zr", "Pb", "Zr", "Zr", "Zr", "Zr", "Zr", "Zr", "Zr", "Si", "Si", "Si", "Si", "Si", "Si", "Si", "Zr", "Si", "Si", "Si", "Si", "Si", "Si", "Si", "Si", "Si", "Si", "Si", "Si", "Si", "Si", "Si", "Si", "Si", "Si", "Si", "Si", "Si", "Si", "Si", "Si", "Si", "Si", "Si", "Si", "Si", "Si", "Si", "Si", "Si", "Si", "Si", "Si", "Si", "Si", "Si", "Si", "Si", "Si", "Si", "Si", "Si", "Si", "Si", "Si", "Si", "Si", "Si", "Si", "Si", "Si", "Si", "Si", "Si", "Si", "Si", "Si", "Si", "Si", "Si", "Si", "Si", "Si", "Si", "Si", "Si", "Si", "Si", "Si", "Si", "Si", "Si", "Si", "Si", "Si", "Si", "Si", "Si", "Si", "Si", "Si", "Si", "Si", "Si", "Si", "Si", "Si", "Si", "Si", "Si", "Si", "Si", "Si", "Si", "Si", "Si", "Si", "Si", "Si", "Si", "Si", "Si", "Si", "Si", "Si", "Si", "Si", "Si", "Si", "Si", "Si", "Si", "Si", "Zr", "Si", "Si", "Zr", "Zr", "Si", "Si", "Zr", "Zr", "Zr", "Zr", "Zr", "Pb", "Pb", "Pb", "Zr", "Zr", "Pb", "Pb", "Pb", "Zr", "Zr", "Zr", "Zr", "Zr", "Zr", "Zr", "Zr", "Pb", "Pb", "Pb", "Zr", "Zr", "Pb", "Pb", "Pb", "Zr", "Zr", "Zr", "Zr", "Zr", "Zr", "Zr", "Zr", "Pb", "Pb", "Pb", "Zr", "Zr", "Pb", "Pb", "Pb", "Zr", "Zr", "Zr", "Zr", "Zr", "Zr", "Zr"], "cartesian_positions_angstrom": [[3.864, 4.762, -13.424], [0.849, 5.126, -13.442], [-0.866, 12.82, -13.294], [3.803, 9.886, -12.949], [-3.88, 9.077, -13.006], [-3.953, 5.531, -12.776], [-0.864, 2.124, -12.618], [-1.211, 7.159, -12.413], [0.764, 9.567, -12.266], [-6.641, 7.302, -12.211], [2.299, 6.976, -11.578], [5.604, 7.132, -11.333], [1.915, 3.154, -11.222], [-1.88, 10.651, -11.168], [-2.246, 3.961, -10.612], [2.21, 11.62, -10.504], [3.925, 5.036, -10.566], [0.048, 5.459, -10.567], [-0.055, 13.132, -10.396], [3.886, 9.28, -10.285], [0.058, 1.316, -10.167], [-3.862, 8.802, -10.138], [-3.864, 6.259, -10.021], [0.131, 8.013, -9.472], [1.947, 5.758, -9.1], [-1.951, 13.38, -8.957], [-1.724, 5.88, -8.862], [5.816, 9.457, -8.883], [2.189, 9.588, -8.7], [1.756, 13.557, -8.768], [-2.039, 9.607, -8.771], [-5.741, 9.592, -8.796], [1.948, 3.911, -7.552], [-1.9, 3.868, -7.564], [1.957, 7.64, -7.437], [5.734, 7.602, -7.485], [-1.945, 11.543, -7.475], [1.987, 11.576, -7.458], [-1.939, 7.719, -7.419], [-5.838, 7.728, -7.412], [-0.064, -0.004, -6.085], [0.017, 3.854, -6.173], [3.902, 11.55, -6.133], [-3.883, 7.678, -6.101], [-3.86, 11.564, -6.126], [3.858, 7.675, -6.096], [0.017, 7.705, -6.096], [0.012, 11.537, -6.145], [0.0, 1.923, -4.76], [0.0, 5.77, -4.76], [-3.846, 5.77, -4.76], [-3.846, 9.616, -4.76], [3.846, 5.77, -4.76], [3.846, 9.616, -4.76], [0.0, 9.616, -4.76], [0.0, 13.462, -4.76], [-5.77, 5.77, -3.4], [1.923, 1.923, -3.4], [-1.923, 1.923, -3.4], [-1.923, 5.77, -3.4], [-1.923, 9.616, -3.4], [5.77, 5.77, -3.4], [1.923, 5.77, -3.4], [1.923, 9.616, -3.4], [-5.77, 7.693, -2.04], [1.923, 3.846, -2.04], [-1.923, 3.846, -2.04], [-1.923, 7.693, -2.04], [-1.923, 11.539, -2.04], [5.77, 7.693, -2.04], [1.923, 7.693, -2.04], [1.923, 11.539, -2.04], [3.846, 11.539, -0.68], [-3.846, 7.693, -0.68], [0.0, 0.0, -0.68], [0.0, 3.846, -0.68], [0.0, 7.693, -0.68], [0.0, 11.539, -0.68], [3.846, 3.846, -0.68], [3.846, 7.693, -0.68], [-3.846, 5.77, 0.68], [-3.846, 9.616, 0.68], [0.0, 1.923, 0.68], [0.0, 5.77, 0.68], [0.0, 9.616, 0.68], [0.0, 13.462, 0.68], [3.846, 5.77, 0.68], [3.846, 9.616, 0.68], [-1.923, 1.923, 2.04], [-1.923, 5.77, 2.04], [1.923, 13.462, 2.04], [-5.77, 9.616, 2.04], [1.923, 5.77, 2.04], [1.923, 9.616, 2.04], [-1.923, 9.616, 2.04], [5.77, 5.77, 2.04], [-1.923, 3.846, 3.4], [-1.923, 7.693, 3.4], [-5.77, 7.693, 3.4], [1.923, 3.846, 3.4], [1.923, 7.693, 3.4], [1.923, 11.539, 3.4], [-1.923, 11.539, 3.4], [5.77, 7.693, 3.4], [0.0, 0.0, 4.76], [0.0, 3.846, 4.76], [-3.846, 3.846, 4.76], [-3.846, 7.693, 4.76], [3.846, 3.846, 4.76], [3.846, 7.693, 4.76], [0.0, 7.693, 4.76], [0.0, 11.539, 4.76], [0.025, 1.919, 6.175], [0.01, 5.781, 6.108], [-3.83, 5.746, 6.093], [-3.849, 9.633, 6.119], [3.816, 5.768, 6.101], [3.859, 9.612, 6.13], [0.007, 9.59, 6.151], [0.021, 13.475, 6.119], [-1.939, 13.409, 7.413], [-1.908, 5.809, 7.442], [-5.737, 5.793, 7.463], [-1.938, 9.55, 7.483], [-1.93, 1.93, 7.51], [1.95, 9.468, 7.507], [1.904, 5.849, 7.49], [-5.724, 9.622, 7.553], [-4.752, 7.709, 8.547], [5.474, 7.597, 8.713], [2.028, 11.405, 8.736], [-1.942, 11.494, 8.761], [-1.866, 3.988, 8.88], [-2.367, 7.644, 8.864], [1.96, 4.035, 8.925], [1.934, 7.64, 9.102], [7.655, 7.682, 9.62], [-0.006, 11.526, 10.125], [3.929, 4.106, 10.241], [-3.799, 4.08, 10.322], [1.732, 13.591, 10.197], [0.058, 3.981, 10.383], [3.869, 7.647, 10.523], [-1.751, 1.8, 10.519], [-5.873, 9.425, 10.426], [0.186, 7.923, 10.774], [-3.881, 7.684, 10.955], [-1.87, 9.72, 11.108], [-1.667, 6.058, 11.294], [2.148, 9.901, 11.263], [1.866, 5.818, 11.519], [5.126, 5.741, 12.251], [-4.455, 10.861, 12.747], [-2.759, 3.306, 12.834], [0.166, 15.16, 12.535], [-4.65, 5.652, 12.753], [0.224, 3.175, 12.984], [0.223, 11.735, 12.971], [3.247, 7.834, 13.443], [-2.731, 7.912, 13.51], [0.268, 8.216, 13.585], [-1.53, 5.282, 14.641], [2.127, 5.146, 14.667], [2.597, 10.702, 14.591], [-2.126, 10.765, 14.528], [6.103, 8.726, 14.592], [-5.669, 8.696, 14.68], [0.29, 13.27, 16.321], [5.022, 5.896, 15.66], [-4.433, 5.854, 15.794], [0.249, 9.953, 16.307], [-2.299, 8.243, 16.327], [2.866, 8.244, 16.324], [0.31, 6.601, 16.522], [-4.392, 10.564, 16.645], [-2.726, 2.893, 16.607], [0.29, 3.237, 16.649], [6.095, 7.689, 17.848], [-5.496, 7.673, 17.884], [2.867, 5.694, 17.946], [-2.25, 5.714, 17.962], [-1.7, 11.42, 18.033], [2.256, 11.399, 18.022], [0.279, 8.31, 19.296], [-2.772, 8.531, 19.2], [3.339, 8.494, 19.222], [0.294, 4.874, 19.456], [-2.264, 3.144, 19.499], [2.87, 3.188, 19.585], [0.322, 1.465, 19.65], [-4.431, 5.54, 20.187], [5.02, 5.502, 20.25], [0.284, 13.46, 19.601], [-1.732, 10.204, 21.338], [2.249, 10.377, 21.22], [-4.891, 8.362, 21.386], [5.577, 8.35, 21.291], [-1.596, 6.388, 21.213], [2.163, 6.25, 21.301]]}}], "notes_on_the_results": {"notes": ["the search could add or remove atoms at the chemical potentials given, as if from a reservoir, and the interface energy includes what that gained; had the two crystals been their only source, with pure elements left over, the same cells would give 0.56 J/m², or less if those elements reacted in turn"]}, "run_times": ["structure search with the learned potential PET-MAD (199 atoms): 904 s on 16 vCPUs (AMD EPYC).", "r²SCAN relaxation in our DFT code (199 atoms): 255 s on 16 vCPUs (Intel Xeon).", "r²SCAN single point in our DFT code (199 atoms): 507 s on 60 vCPUs (AMD EPYC)."]}